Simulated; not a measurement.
{"material": "Rh(111) on Pd₂Si(11−21) (Fe₂P structure)", "family": "metal films on ceramics with which they would react", "design": {"metal": "Rh(111)", "substrate": "Pd2Si(11-21)"}, "interface": "Rh(111) on Pd₂Si(11−21) (Fe₂P structure)", "metal_structure": "fcc", "model": "A clean film on a clean face, at 0 K. It is strained to a common cell with at least six of its atoms to a layer, and never to a smaller one or a multiple of that, even where the two lattices match, so it usually meets the face at many different sites. The work of adhesion is the work to part them, or twice the metal's surface energy if that is less. The contact angle follows from it by the Young–Dupré equation.", "method": "r²SCAN+rVV10 with PAW at 450 eV, in the DFT code. The learned potential PET-MAD searched for the face's reconstruction and the film's placing, and DFT relaxed the lowest that it found, with the ceramic's lower half held and the film's outer layers rigid. There is no dipole correction. Each material's crystal and surface energy, and an insulator's band edges, were calculated once beforehand, and aren't among this design's timed runs.", "check_against_measurements": {"summary": "This method failed its check. On 45 pairs that would react, changes in the work of adhesion were 1.3 J/m² from those of liquid drops, mostly read at second hand, where 0.45 was allowed and predicting none gives 0.94. Under half of the large changes had the right sign. The drops' works were divided by 0.78, for temperature. A real drop lies on the products of its reaction, while this film lies on the unreacted crystal. The angle was not scored, and the height and any barrier are unchecked.", "properties": {}}, "known_limit": "The work to part is the strained film's, while the metal's surface energy is the unstrained one. The contact angle, the cap on the work of adhesion and any interface energy therefore mix the two, and may be biased where the strain changes the film's area by over 5%, as it does in this cell. The size of that bias wasn't calculated.", "work_of_adhesion_J_per_m2": 4.24, "work_to_part_J_per_m2": 4.24, "work_to_part_before_sides_relax_J_per_m2": 4.77, "work_to_part_by_PET_MAD_J_per_m2": 3.57, "given_back_as_sides_relax_J_per_m2": {"film": 0.1, "ceramic": 0.44}, "contact_angle_degrees": 54, "metal_surface_energy_J_per_m2": 2.67, "ceramic_surface_energy_mean_of_both_faces_J_per_m2": 1.76, "first_layer_above_highest_ceramic_atom_angstrom": 1.79, "first_layer_to_nearest_ceramic_atom": {"Rh–Si": {"least_angstrom": 2.32, "mean_angstrom": 2.49, "film_atoms": 8, "film_atoms_near_the_least": 7, "near_means_within_angstrom": 0.35}, "Rh–Pd": {"least_angstrom": 2.72, "mean_angstrom": 2.79, "film_atoms": 8, "film_atoms_near_the_least": 8, "near_means_within_angstrom": 0.35}}, "in_the_top_angstrom_of_a_cell_of_the_bare_face": "3 Si and 6 Pd", "area_angstrom2": 53.1, "film_principal_strains": [0.0443, 0.0232], "angle_as_laid_between_film_shortest_in_plane_bond_and_face_shortest_repeat_degrees": 19.2, "k_mesh": [4, 4, 1], "crystals": ["Pd₂Si is indexed in P-62m, with a = 6.460 Å, c = 3.479 Å, as DFT relaxed it. It started from the Crystallography Open Database's entry 9017376, which PET-MAD relaxed first."], "structure_relaxed_by_PET_MAD": {"cell_angstrom": [[-1.195, 7.239, 0.0], [-7.337, 0.0, 0.0], [0.0, 0.0, 27.495]], "elements": ["Si", "Pd", "Pd", "Pd", "Pd", "Pd", "Pd", "Si", "Si", "Si", "Pd", "Pd", "Pd", "Pd", "Pd", "Pd", "Si", "Si", "Si", "Pd", "Pd", "Pd", "Pd", "Pd", "Pd", "Si", "Si", "Si", "Pd", "Pd", "Pd", "Pd", "Pd", "Pd", "Si", "Si", "Rh", "Rh", "Rh", "Rh", "Rh", "Rh", "Rh", "Rh", "Rh", "Rh", "Rh", "Rh", "Rh", "Rh", "Rh", "Rh", "Rh", "Rh", "Rh", "Rh", "Rh", "Rh", "Rh", "Rh", "Rh", "Rh", "Rh", "Rh", "Rh", "Rh", "Rh", "Rh"], "positions_angstrom": [[-2.716, 5.429, 5.525], [-1.208, 7.215, 5.5], [-5.595, 2.074, 5.972], [-5.034, 4.941, 5.963], [-2.824, 3.063, 5.966], [-2.591, 0.247, 6.527], [-7.85, 4.726, 6.533], [-0.731, 2.037, 6.469], [-6.381, 6.849, 6.421], [-4.485, 3.353, 7.716], [-2.925, 5.198, 7.933], [-7.305, 0.107, 8.315], [-6.812, 2.895, 8.343], [-4.584, 0.98, 8.31], [-2.254, 2.586, 8.727], [-5.613, 5.437, 8.727], [-3.669, 7.206, 8.978], [-0.825, 4.793, 8.978], [-6.192, 1.347, 10.148], [-4.581, 3.239, 10.194], [-2.794, 5.359, 10.694], [-1.174, 0.905, 10.73], [-7.457, 6.23, 10.716], [-7.258, 3.443, 11.139], [-3.954, 0.619, 11.111], [-5.213, 5.316, 11.259], [-2.427, 2.972, 11.259], [-1.566, 6.813, 13.638], [-6.33, 1.178, 12.602], [-4.462, 3.394, 13.028], [-3.88, 6.267, 13.133], [-1.724, 4.437, 13.137], [-6.541, 5.605, 13.239], [-1.936, 1.702, 13.24], [-6.987, 3.188, 13.722], [-4.245, 0.87, 13.718], [-10.577, 4.839, 15.518], [-12.667, 6.642, 15.545], [-7.986, 5.738, 15.542], [-12.159, 9.444, 15.517], [-14.82, 8.487, 15.367], [-10.114, 7.541, 15.544], [-14.308, 11.269, 15.518], [-9.653, 10.312, 15.547], [-8.998, 4.561, 17.694], [-11.113, 6.354, 17.694], [-13.73, 5.467, 17.716], [-10.642, 9.072, 17.715], [-13.259, 8.188, 17.664], [-8.503, 7.288, 17.67], [-12.787, 10.885, 17.704], [-15.371, 9.981, 17.665], [-7.412, 4.247, 19.808], [-9.545, 6.056, 19.808], [-12.147, 5.152, 19.808], [-9.076, 8.771, 19.808], [-11.678, 7.866, 19.808], [-14.28, 6.961, 19.808], [-11.209, 10.581, 19.808], [-13.811, 9.676, 19.808], [-10.569, 4.85, 21.995], [-12.702, 6.66, 21.995], [-7.967, 5.755, 21.995], [-12.233, 9.374, 21.995], [-14.835, 8.47, 21.995], [-10.1, 7.565, 21.995], [-14.366, 11.184, 21.995], [-9.631, 10.279, 21.995]]}, "structure_relaxed_by_DFT": {"cell_angstrom": [[-1.195, 7.239, 0.0], [-7.337, 0.0, 0.0], [0.0, 0.0, 27.495]], "elements": ["Si", "Pd", "Pd", "Pd", "Pd", "Pd", "Pd", "Si", "Si", "Si", "Pd", "Pd", "Pd", "Pd", "Pd", "Pd", "Si", "Si", "Si", "Pd", "Pd", "Pd", "Pd", "Pd", "Pd", "Si", "Si", "Si", "Pd", "Pd", "Pd", "Pd", "Pd", "Pd", "Si", "Si", "Rh", "Rh", "Rh", "Rh", "Rh", "Rh", "Rh", "Rh", "Rh", "Rh", "Rh", "Rh", "Rh", "Rh", "Rh", "Rh", "Rh", "Rh", "Rh", "Rh", "Rh", "Rh", "Rh", "Rh", "Rh", "Rh", "Rh", "Rh", "Rh", "Rh", "Rh", "Rh"], "positions_angstrom": [[-2.716, 5.429, 5.525], [-1.208, 7.215, 5.5], [-5.595, 2.074, 5.972], [-5.034, 4.941, 5.963], [-2.824, 3.063, 5.966], [-2.591, 0.247, 6.527], [-7.85, 4.726, 6.533], [-0.731, 2.037, 6.469], [-6.381, 6.849, 6.421], [-4.485, 3.353, 7.716], [-2.925, 5.198, 7.933], [-7.305, 0.107, 8.315], [-6.812, 2.895, 8.343], [-4.584, 0.98, 8.31], [-2.254, 2.586, 8.727], [-5.613, 5.437, 8.727], [-3.669, 7.206, 8.978], [-0.825, 4.793, 8.978], [-6.192, 1.345, 10.131], [-4.586, 3.229, 10.184], [-2.803, 5.368, 10.697], [-1.167, 0.907, 10.711], [-7.467, 6.235, 10.7], [-7.269, 3.456, 11.134], [-3.944, 0.599, 11.105], [-5.214, 5.31, 11.232], [-2.43, 2.98, 11.229], [-1.547, 6.836, 13.599], [-6.31, 1.205, 12.553], [-4.435, 3.433, 13.005], [-3.868, 6.281, 13.114], [-1.711, 4.454, 13.111], [-6.536, 5.652, 13.194], [-1.906, 1.72, 13.194], [-6.981, 3.214, 13.665], [-4.224, 0.88, 13.659], [-10.567, 4.851, 15.438], [-12.67, 6.642, 15.497], [-7.985, 5.73, 15.494], [-12.159, 9.448, 15.465], [-14.82, 8.488, 15.319], [-10.122, 7.544, 15.494], [-14.304, 11.271, 15.466], [-9.655, 10.309, 15.496], [-9.004, 4.552, 17.641], [-11.118, 6.345, 17.641], [-13.747, 5.47, 17.65], [-10.634, 9.055, 17.65], [-13.261, 8.179, 17.611], [-8.508, 7.279, 17.622], [-12.791, 10.878, 17.634], [-15.378, 9.975, 17.611], [-7.419, 4.238, 19.733], [-9.552, 6.048, 19.733], [-12.154, 5.143, 19.733], [-9.083, 8.763, 19.733], [-11.685, 7.858, 19.733], [-14.287, 6.953, 19.733], [-11.216, 10.573, 19.733], [-13.818, 9.668, 19.733], [-10.576, 4.842, 21.92], [-12.709, 6.651, 21.92], [-7.974, 5.746, 21.92], [-12.24, 9.366, 21.92], [-14.842, 8.461, 21.92], [-10.107, 7.556, 21.92], [-14.373, 11.176, 21.92], [-9.637, 10.271, 21.92]]}, "notes_on_the_results": {"warnings": ["The ceramic's top, from which the height is taken, is at its highest Si, and 0.22 Å above the bare face's. Of the atoms in its outer 1 Å, 3 of 3 Si have risen by 0.22 to 0.79 Å and 2 of 6 Pd have sunk by 0.12 to 0.19 Å. The rest have kept their heights within 0.1 Å.", "The ceramic itself would cleave for less than the work of adhesion, at 3.51 J/m².", "By PET-MAD's energies of known phases, these two would react, by 0.08 eV an atom. This is their contact before any new phase has grown."]}, "run_times": ["search of a film's placings with PET-MAD (68 atoms): 49 s on 16 vCPUs (Intel Xeon).", "r²SCAN+rVV10 relaxation of a slab, 5 runs (32 to 68 atoms): 49 to 564 s each on 16 vCPUs (AMD EPYC, Intel Xeon)."]}